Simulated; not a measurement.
{"formula": "VNi", "space_group": "P4/mmm", "property": "relaxed structure and formation energy", "method": {"name": "r²SCAN", "program": "dft", "known_error": "On alloys and other crystals with few anions or none in our tests, it missed measured formation enthalpies by 0.05 eV per atom and volumes by 1.5% on average. Its competing phases and elements may have used any of our builds. Put on one zero, their energies agreed within 0.13 meV per atom in nine of ten, but about one magnetic run in fifty ended in another state."}, "notes": ["A learned potential took the relaxation's first steps, and DFT finished it. No distortion of lower symmetry was looked for, except any that an order of spins or orbitals brings, so the crystal may be unstable against one.", "The hull is built from a list of measured and predicted phases of these elements, in the same method. Most of those were relaxed by a learned potential and then loosely by DFT, which in a few left the potential's cell as it was.", "In our tests the cohesive energies of 22 transition metals missed by 0.4 eV per atom on average, and a compound carries its elements' errors in proportion.", "The states at the Fermi level are averaged over about 0.1 eV.", "The formation energy is relative to bcc V and ferromagnetic fcc Ni."], "values": {"formation_energy_eV_per_atom": -0.183, "energy_above_hull_meV_per_atom": 22, "cohesive_energy_eV_per_atom": 4.84, "band_gap_eV": 0.0, "states_at_fermi_level_per_eV_per_atom": 0.86, "unenhanced_sommerfeld_coefficient_mJ_per_K2_per_mol_of_atoms": 2.04, "density_g_per_cm3": 7.86, "volume_Å3_per_atom": 11.57, "magnetic_order": "none", "list_of_orders": [{"order": "spins opposed in all of the V–V pairs at 2.50 Å (0.3 μB on V)", "energy_meV_per_magnetic_atom": -1.0}, {"order": "parallel spins", "energy_meV_per_magnetic_atom": -0.7}, {"order": "no moments", "energy_meV_per_magnetic_atom": 0}], "dimensions_of_bonding": 3, "is_polar": false, "nearest_neighbours_Å": {"Ni–Ni": 2.5, "V–V": 2.5}, "neighbours": {"V": "4 V at 2.50 Å and 8 Ni at 2.56 Å [cuboctahedron]", "Ni": "4 Ni at 2.50 Å and 8 V at 2.56 Å [cuboctahedron]"}, "lowest_mixture_of_other_formulas": [{"formula": "V3Ni2", "space_group": "P2/m", "share_of_atoms": 0.625, "formation_energy_eV_per_atom": -0.192, "structure_is_from": "the Materials Project"}, {"formula": "VNi2", "space_group": "Immm", "share_of_atoms": 0.375, "formation_energy_eV_per_atom": -0.226, "structure_is_from": "the Materials Project"}], "energy_above_that_mixture_meV_per_atom": 22}, "structure": {"cell": {"a": 2.497, "c": 3.712}, "sites": [["V", "1a", 0, 0, 0], ["Ni", "1d", 0.5, 0.5, 0.5]], "relaxed_in": "r²SCAN", "before_relaxation": {"source": "a calculated one from the Alexandria database", "space_group": "P4/mmm", "cell": {"a": 2.523, "c": 3.738}, "sites": [["V", "1a", 0, 0, 0], ["Ni", "1d", 0.5, 0.5, 0.5]]}}, "notes_on_the_results": {"notes": ["Learned potentials relaxed some other structures of this formula and put them higher, and DFT didn't calculate them, so one may still be lower. The nearest are in space groups Pmma and R-3m, and are estimated to lie about 30 and 35 meV per atom higher.", "The relaxed crystal is itself among the listed phases, one from Alexandria.", "This is the lowest state found from seven collinear starts. The list's distances and energies, per V, are from rougher runs with fewer k-points, on the structure relaxed from parallel spins. With the two compared states relaxed and with the full k-points, none of them keeps its moments."]}, "run_times": {"relaxation_and_ground_state": ["The learned potential PET-OMat, first guess at the structure, which DFT may not use (2 atoms): 8 s on 4 vCPUs (Intel Xeon).", "r²SCAN single point, 11 runs: from 3 s (2 atoms, 2,304 k-points, light settings) to 19 s (4 atoms, 1,152 k-points, spin-polarised, light settings) on 4 vCPUs, summing to 88 s.", "r²SCAN relaxation, 4 runs (2 atoms): from 10 s (3,600 k-points, 7 steps) to 36 s (8,788 k-points, spin-polarised, 5 steps) on 4 vCPUs, summing to 79 s.", "r²SCAN relaxation, 5 runs (spin-polarised, 5 steps): from 9 s to 30 s (both of those: 2 atoms, 8,788 k-points) on 16 vCPUs, summing to 90 s.", "r²SCAN single point with band energies (2 atoms, 1,792 k-points, bands at 733 k-points): 5 s on 4 vCPUs (Intel Xeon 6975P-C).", "Together these used 36 vCPU-minutes."]}}